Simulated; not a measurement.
{"formula": "Fe8O9", "space_group": "P-1", "property": "effective masses", "method": {"name": "r²SCAN+U without spin–orbit coupling or phonons, as the bare bands' conductivity masses, averaged over each edge's carriers at 300 K", "program": "The DFT code and BoltzTraP2 26.3.1"}, "notes": ["A carrier's mass is the harmonic mean over directions.", "The distance to the next band is the least at one k-point, among the states within 0.1 eV of the edge.", "The moments are held in their order, which a real crystal may have lost at 300 K. Another order, even of nearly the same energy, can halve or double a heavy mass.", "Values are capped at 50 mₑ. A heavier mass is only rough, and the interpolation's noise can make it far too light.", "These masses can depend strongly on the U, and with the same U two codes differed by a quarter in one of our tests. Real carriers in such a crystal may hop as small polarons, which are left out.", "The remaining notes are on the crystal's structure and ground state.", "In our tests on oxides, the gap in r²SCAN with a U missed measured ones by 0.5 eV on average, and was about as often too wide as too narrow.", "r²SCAN+U can choose the wrong magnetic order, or give one to a crystal that really has none."], "caution": "Some of these results are doubtful; see the notes after them.", "values": {"electron_mass_mₑ": 36, "electron_masses_by_direction_mₑ": {"along a": 13, "normal to the ac plane": "over 50", "along c": "over 50"}, "electron_density_of_states_mass_mₑ": 23, "effective_density_of_conduction_states_at_300_K_per_cm3": 2.8e+21, "distance_to_the_next_conduction_band_of_its_spin_eV": 0.0, "hole_mass_mₑ": 24, "hole_masses_by_direction_mₑ": {"along a": 8.9, "at 9° from the normal to the ac plane": "over 50", "at 4° from the normal to the ab plane": "over 50"}, "hole_density_of_states_mass_mₑ": 12, "effective_density_of_valence_states_at_300_K_per_cm3": 1e+21, "distance_to_the_next_valence_band_of_its_spin_eV": 0.0}, "structure": {"cell": {"a": 6.1, "b": 6.777, "c": 9.145, "alpha": 103.23, "beta": 90.32, "gamma": 102.65}, "sites": [["Fe", "1a", 0, 0, 0], ["Fe", "1d", 0.5, 0, 0], ["Fe", "2i", 0.006, 0.0093, 0.3306], ["Fe", "2i", 0.1641, 0.6582, 0.4374], ["Fe", "2i", 0.1685, 0.6723, 0.779], ["Fe", "2i", 0.1719, 0.6542, 0.1122], ["Fe", "2i", 0.3368, 0.335, 0.8885], ["Fe", "2i", 0.3409, 0.3334, 0.5586], ["Fe", "2i", 0.4879, 0.0194, 0.3329], ["O", "2i", 0.061, 0.3446, 0.0535], ["O", "2i", 0.0681, 0.3364, 0.7216], ["O", "2i", 0.0814, 0.3452, 0.4113], ["O", "2i", 0.2197, 0.9689, 0.1608], ["O", "2i", 0.2363, 0.9892, 0.5076], ["O", "2i", 0.2687, 0.0143, 0.8436], ["O", "2i", 0.3891, 0.6692, 0.6029], ["O", "2i", 0.3929, 0.652, 0.9563], ["O", "2i", 0.4092, 0.6929, 0.2902]], "relaxed_in": "r²SCAN+U (U = 2.5 eV on Fe)", "starting_structure": "a calculated one from the Materials Project"}, "ground_state": {"method": "r²SCAN+U", "program": "dft", "energy_above_hull_meV_per_atom": 46, "magnetic_order": "antiferromagnetic"}, "notes_on_the_results": {"notes": ["Electrons: 12.7 mₑ along a, 390 normal to the ac plane and 1100 along c, with a harmonic mean of 36.4. Their density-of-states mass, with all bands and valleys, is 23.0 mₑ. Two bands of one spin meet at the edge.", "Holes: 8.92 mₑ along a, 120 at 9° from the normal to the ac plane and 470 at 4° from the normal to the ab plane, with a harmonic mean of 24.4. Their density-of-states mass, with all bands and valleys, is 12.0 mₑ. At the edge's own wavevector, the next band of its spin lies 0.13 eV lower. Among the states within 0.1 eV of the edge, that vertical distance falls to zero.", "The magnetic cell is twice as large as the crystal's primitive cell. That folds the bands, so the next band can be the same one, brought from another wavevector.", "The remaining notes are on the crystal's structure and ground state.", "The crystal's relaxation began in space group P1 with 34 atoms in the primitive cell, and ended within 0.03 Å of the higher symmetry of space group P-1.", "The lowest calculated mixture of competing phases rests on the fitted energy of Fe, with which that metal's compounds are usually off by 0.1 eV for each of its atoms, and seldom by over 0.3. Alloys and other metal-rich compounds of Fe are left out in r²SCAN+U, and one of them might lower the mixture."], "on_the_method": {"known_error": "We have no test on magnets or on bands as narrow as its electrons' and holes', whose masses depend strongly on the functional and the U, and whose real carriers often hop as small polarons."}}, "run_times": {"this_property": ["r²SCAN+U single point with band energies, 7 runs (68 atoms, 60 k-points, spin-polarised): from 4.5 min (bands at 38 k-points) to 14 min (bands at 160 k-points) on 16 vCPUs (AMD EPYC), summing to 78 min.", "BoltzTraP2, band interpolation and Boltzmann transport (68 atoms, 48 bands, 268 irreducible k-points): 7 s on 4 vCPUs (Intel Xeon).", "Together these used 21 vCPU-hours."]}}